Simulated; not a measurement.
{"formula": "Mn2RhGa", "space_group": "F-43m", "property": "surface energy and work function", "of": {"face": "(1 1 0)", "termination": "Mn2RhGa, with Mn2RhGa at 2.14 Å beneath it as cut"}, "method": {"name": "r²SCAN on a slab", "program": "dft", "known_error": "In our r²SCAN tests on four faces of Fe and Ni, work functions were 0.25 to 1.0 eV too low, and Fe's mean surface energy matched measurement; other magnets' are untested."}, "notes": ["The slab was started in the crystal's magnetic order, and no other was tried at the face.", "The surface stress is rough: in our test on one face of a metal, it went from 0.8 to 1.9 N/m with the mesh and the thickness.", "The moments are sizes, for each element's outermost atoms, however deep those lie. Each is within a sphere whose radius is about 0.4 of its atom's shortest bond, so a change in that bond at the face changes the value by that alone.", "The cut breaks 23.1 Mn–Ga (2.62 to 3.03 Å), 23.1 Mn–Rh (2.62 to 3.03 Å), 7.7 Mn–Mn (2.62 Å) and 7.7 Rh–Ga (2.62 Å) bonds per nm², for the two new faces together.", "The slab is bare and stoichiometric. A learned potential (PET-OMat) chose its cut and starting positions, from which r²SCAN relaxed it. A reconstruction may have been missed, and no other thickness was tried.", "The remaining notes are on the crystal's structure and ground state.", "r²SCAN can give a metal moments that are too large, or that the real one lacks, and can choose the wrong order.", "r²SCAN's large moments on Mn made several metals' volumes over 5% too large in our tests."], "values": {"surface_energy_J_per_m2": 1.53, "work_function_eV": 4.56, "tensile_surface_stress_averaged_over_directions_N_per_m": 1.9, "outer_atoms_move_out_from_slab_middle_A": {"Mn": {"least": -0.02, "greatest": 0.11}, "Rh": -0.17, "Ga": 0.14}, "moment_within_spheres_of_topmost_atoms_μB": {"Mn": 4.03}, "their_moment_within_spheres_in_the_crystal_μB": {"Mn": 3.71}}, "structure": {"cell": {"a": 6.059}, "sites": [["Mn", "4a", 0, 0, 0], ["Mn", "4c", 0.25, 0.25, 0.25], ["Rh", "4b", 0.5, 0.5, 0.5], ["Ga", "4d", 0.75, 0.75, 0.75]], "relaxed_in": "r²SCAN", "starting_structure": "a calculated one from the Alexandria database", "slab": {"atoms": 20, "thickness_A": 10.7, "surface_cell": {"a": 4.28, "b": 6.06, "gamma": 90.0}}}, "ground_state": {"method": "r²SCAN", "program": "dft", "energy_above_hull_meV_per_atom": 4, "magnetic_order": "ferrimagnetic"}, "run_times": {"this_property": ["The learned potential PET-OMat, first guess at the structure, which DFT may not use (4 atoms): 11 s on 4 vCPUs (AMD EPYC).", "The learned potential PET-OMat, screening and relaxations of candidate slabs, 3 runs (at most 96 atoms): from 22 s (1 face) to 93 s (8 faces) on 16 vCPUs (AMD EPYC), summing to 2.4 min.", "r²SCAN relaxation in a fixed cell, 3 runs (spin-polarised, cell with vacuum): from 17 s (12 atoms, 81 k-points, 5 steps) to 66 s (16 atoms, 81 k-points, 5 steps) on 16 vCPUs, summing to 2.0 min.", "r²SCAN single point, 3 runs (spin-polarised, cell with vacuum): from 16 s (12 atoms, 169 k-points) to 41 s (20 atoms, 117 k-points) on 16 vCPUs (AMD EPYC), summing to 95 s.", "r²SCAN single point, 3 runs (4 atoms, spin-polarised): from 2.4 min (3,211 k-points) to 4.7 min (3,627 k-points) on 4 vCPUs (Intel Xeon), summing to 9.9 min.", "Together these used 2.3 vCPU-hours.", "These runs were for 3 cuts of its faces together."]}}